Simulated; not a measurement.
{"formula": "BaTiSi3O9", "space_group": "P-6c2", "property": "relaxed structure and ground state", "method": {"name": "SCAN", "program": "VASP 6.6.1", "in_general": "The crystal is relaxed with density functional theory in VASP, a plane-wave PAW code, using SCAN, a meta-GGA functional, with spin. DFT starts from a learned potential's guess (PET-MAD or PET-OMat) where that lies near the starting structure, and from the starting structure too where the guess goes far. A few collinear magnetic orders are tried wherever a moment survives, and the relaxation keeps the starting symmetry unless such an order lowers it. All this is at 0 K, for perfectly ordered crystals, without zero-point energy, spin–orbit coupling, a Hubbard U or long-range dispersion forces. VASP gives the energies, forces and stresses, and our own optimiser moves the atoms and the cell, with the stress corrected for the finite cutoff."}, "values": {"volume_Å3_per_atom": 13.32, "density_g_per_cm3": 3.68, "formation_energy_eV_per_atom": -3.229, "band_gap_eV": 3.71, "least_direct_gap_eV": 3.73, "magnetic_order": "none"}, "structure": {"cell": {"a": 6.635, "c": 9.778}, "sites": [["Ba", "2a", 0, 0, 0], ["Ti", "2c", "1/3", "2/3", 0], ["Si", "6k", 0.4474, 0.0443, 0.25], ["O", "6k", 0.4123, 0.2728, 0.25], ["O", "12l", 0.0967, 0.4203, 0.113]], "relaxed_in": "SCAN", "starting_structure": "a measured one from the Crystallography Open Database", "before_relaxation": {"space_group": "P-6c2", "cell": {"a": 6.641, "c": 9.759}, "sites": [["Ba", "2a", 0, 0, 0], ["Ti", "2c", "1/3", "2/3", 0], ["Si", "6k", 0.4484, 0.0439, 0.25], ["O", "6k", 0.4132, 0.2726, 0.25], ["O", "12l", 0.0969, 0.4213, 0.1128]]}}, "measured": ["Measured at an unlisted temperature: a = 6.641 Å and c = 9.759 Å (Fischer, Zeitschrift für Kristallographie 129, 222, 1969; COD 9008168). The relaxed volume is the same. In the measured cell, the relaxed fractional coordinates put every atom within 0.01 Å of its measured place."], "notes_on_the_results": {"notes": ["Relaxed BaTiSi₃O₉: space group P-6c2, 28 atoms in the primitive cell, 13.32 Å³ per atom, 3.68 g/cm³", "Neighbours: Ba has 12 O (6 at 2.76 and 6 at 3.43 Å). Ti has 6 O at 1.95 Å [TiO₆ octahedron]. Si has 4 O (2 at 1.60, 1 at 1.63 and 1 at 1.64 Å) [SiO₄ tetrahedron, angles 106 to 113°]. O1 has 2 Si at 1.63 and 1.64 Å (132° apart) and 2 Ba at 3.43 Å. O2 has 1 Si at 1.60 Å, 1 Ti at 1.95 Å (Si–O–Ti 137°) and 1 Ba at 2.76 Å. The shortest Si–Si distance is 3.00 Å, Ti–Si 3.31 Å, Ba–Si 3.74 Å and Ba–Ti 3.83 Å.", "Formation energy: −3.229 eV per atom, from bcc Ba (space group Im-3m), ω-Ti (space group P6/mmm, ferrimagnetic in SCAN, unlike the real metal; SCAN puts this form 27 meV per atom lower than hcp Ti), Si (space group Fd-3m) and O₂ molecules.", "Magnetism: no moments survive from a start with parallel spins.", "Band gap (SCAN): 3.71 eV, indirect, from M to Γ. The least direct gap is 3.73 eV, at M."]}, "run_times": {"this_calculation": ["VASP, SCAN single point, 2 runs (28 atoms): 9.3 min (75 k-points) and 9.8 min (18 k-points, spin-polarised, light settings) on 4 vCPUs (AMD EPYC).", "The learned potential PET-OMat, finite-difference Hessian to precondition DFT's relaxation (28 atoms): 12 s on 4 vCPUs (AMD EPYC).", "VASP, SCAN relaxation (28 atoms, 18 k-points, 3 steps): 15 min on 4 vCPUs (AMD EPYC).", "VASP, SCAN single point with band energies (28 atoms, 48 k-points, bands at 68 k-points): 13 min on 16 vCPUs (Intel Xeon).", "Together these used 5.9 vCPU-hours."]}}